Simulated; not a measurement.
{"step": "Mo(NH)(PF3)2* → MoN(PF3)2* + H*", "face": "β-Mo₂N(001)", "about": "Part of a network of reactions for the thermal atomic layer deposition of Mo2N on itself. The slab was cut from the crystal at rev-vdW-DF2's lattice (a = 4.244, c = 7.987 Å), and is 10.3 Å thick, with its lowest 67% of atoms held and Mo and N outermost. In rev-vdW-DF2 it had the lowest surface energy of 12 endings with the film's own formula, of 8 low-index faces that aren't polar, each in its smallest cell. In rev-vdW-DF2's tests of this slab with Cl, CO and an adatom, a finer k-mesh than the energies' moved an energy of adsorption by up to 0.03 eV (1.3%), a wider cell (where the site was the same) by 0.01 eV (0.4%), and more held layers by 0.01 eV (0.6%), where the percentages are of those energies' mean size. In rev-vdW-DF2 3.5% of the bulk crystal's phonon modes are imaginary, down to 125i cm⁻¹, so it may distort, though this slab didn't. By that functional's static energies this ending would take up more N wherever the film is stable, so a lone fragment here binds to a face that would probably be partly covered. Vibrations are taken on a rigid slab, so by the reduced mass the stretch of a bond to one of its N, other than H's, can be a quarter or more too low. The film is taken to be this form of the crystal, though it may grow in another, or be amorphous.", "method": "Plane-wave PAW DFT in our DFT code. rev-vdW-DF2 made the structures and vibrations, from starts that learned potentials proposed, and r²SCAN+rVV10, optB88-vdW and RPBE are single points on those structures. optB88-vdW is close kin to rev-vdW-DF2, so their agreement shows little, and RPBE has no dispersion, so it binds large fragments too weakly. A star marks what is adsorbed. Each fragment is alone in its cell on a clean face, where a film that grows is crowded and rough. Energies are electronic, with no zero-point energy unless they say so. The slab is Mo108N54, with its lowest 108 atoms held, in a cell of 1.62 nm² by 27.5 Å, with a dipole correction. Its k-mesh is 2×2 shifted for structures and 2×2 shifted for energies, which are extrapolated from a Gaussian smearing of 0.2 eV. Each energy had a search for lower electronic states. rev-vdW-DF2's also tested for a magnet, and the other methods have spin only where it found one. Wavenumbers are with the slab held still, so by the reduced mass the stretch of a bond to one of its atoms is too low, by up to about half where that atom is much the lighter. Reactants and products are each at their lowest found, and apart, from runs that aren't among those timed here. Atoms count as bonded within 1.22 times the sum of their covalent radii plus 0.1 Å, and hollows of different stacking aren't told apart.", "search": "The learned potential PET-MAD began 18 scans and 40 guesses with the bonds half made, and refined the lowest, which it also tried at 24 other places. Another learned potential climbed from 32 copies of the lowest tops. DFT tried 3 of the lowest paths, and a lower one may exist. Moves between sites and conformers are taken to be faster than the step. One calculator jumped between all these structures, which is the likely cause of any warning on its trajectory's energy.", "known_errors": ["Against 15 barriers of small molecules on Ru, Rh, Ir and NiAl, derived from measurements (three are those of functionals that match molecular beams, one of them RPBE), the mean absolute error was 0.41 eV (46% of the mean size) in rev-vdW-DF2, 0.50 (55%) in r²SCAN+rVV10, 0.35 (39%) in optB88-vdW and 0.16 (18%) in RPBE. On average rev-vdW-DF2 put the 7 from the gas 0.56 eV (77%) too low, the 5 splittings on the surface 0.29 eV (31%) too low and the 3 recombinations 0.28 eV (22%) too high. In rev-vdW-DF2, 29 differences between them of over 0.2 eV (0.87 on average) were 58% off, and 86% had the right sign. So rev-vdW-DF2 missed our pass mark (0.2 eV and 25%, with differences under 50% off and 85% right in sign). RPBE met it. Trends between faces are barely tested. No measured case had a halogen, a precursor or a large ligand, or was on Mo or a silicide.", "In all 26 whole reactions that were checked against tabulated enthalpies (of metal halides, carbonyls and RuO₄), all four methods put the way from the gaseous precursor to the film too far uphill, by a mean 1.6 to 1.9 eV a molecule (47% to 57% of the mean size). Their spread doesn't show this error, and how it's shared among the steps is unknown.", "A random 162 steps were searched again on PET-MAD alone, about three times as hard and from another seed. In rev-vdW-DF2 its top was over 0.1 eV lower (about 14% of a typical barrier) in 24, and that much higher in 11. Only 10 of the lower ones were converged saddles that lead to the products, and those were at most 0.5 eV lower.", "As a test of the program alone, VASP made r²SCAN+rVV10 single points on the same structures for 1099 steps of smaller fragments without spin. Its barriers differed from our DFT code's by a mean 0.004 eV (0.6% of their mean size), and by at most 0.03."], "outcome": "The top is a saddle that was converged on DFT's forces, with a negative curvature along its mode. DFT relaxations from its two sides gave the structures before and after it. Those could stop at 0.05 eV/Å, so either may be a shelf and no true minimum.", "top_above_the_reactants_eV": {"rev-vdW-DF2": 1.17, "r²SCAN+rVV10": 1.26, "optB88-vdW": 1.23, "RPBE": 1.12, "range": "0.14 eV, 12% of their mean size (0.09 eV without RPBE)"}, "reaction_energy_eV": {"rev-vdW-DF2": 0.25, "r²SCAN+rVV10": 0.33, "optB88-vdW": 0.27, "RPBE": 0.49, "range": "0.24 eV, 72% of their mean size (0.08 eV without RPBE)", "signs": "agree"}, "rates": {"about": "By transition-state theory, at kT/h over the highest in free energy of the top and the two sides, with no tunnelling, diffusion or count of equivalent paths. Where two fragments meet, a constant is per site, and is to be multiplied by both coverages. The adsorbate's atoms vibrate harmonically on a rigid slab, with imaginary modes and those under 50 cm⁻¹ raised to that, which understates the entropy of what is loosely bound.", "°C": [200, 300, 400], "forward": {"rev-vdW-DF2_zero_point_change_to_the_top_eV": -0.23, "rev-vdW-DF2_prefactor_over_the_top_at_300_°C_per_s": "5.5e+13", "log10_rate_constant_per_s": {"rev-vdW-DF2": [3.6, 5.4, 6.7], "r²SCAN+rVV10": [2.6, 4.6, 6.1], "optB88-vdW": [2.9, 4.9, 6.3], "RPBE": [4.1, 5.9, 7.1], "range": [1.5, 1.3, 1.0], "range_without_RPBE": [1.0, 0.8, 0.6]}}, "backward": {"rev-vdW-DF2_zero_point_change_to_the_top_eV": -0.01, "rev-vdW-DF2_prefactor_over_the_top_at_300_°C_per_s": "1.6e+13", "log10_rate_constant_per_s": {"rev-vdW-DF2": [3.5, 5.2, 6.4], "r²SCAN+rVV10": [3.3, 5.1, 6.3], "optB88-vdW": [3.0, 4.8, 6.1], "RPBE": [6.6, 7.8, 8.6], "range": [3.6, 3.0, 2.5], "range_without_RPBE": [0.5, 0.4, 0.3]}}}, "in_rev-vdW-DF2": {"apart": {"Mo(NH)(PF3)2*": "Mo to 4 Mo and 1 N; P to 1 Mo; F to 1 Mo (×2); N to 2 Mo", "MoN(PF3)2*": "Mo to 4 Mo; F to 1 Mo (×3); P to 1 Mo (×2); N to 2 Mo", "H*": "H to 4 Mo"}, "along_the_path": {"before": {"eV_against_the_top_on_the_structures_mesh": -1.01, "parting_N10–H11_Å": 1.03, "bonded": "Mo to 4 Mo and 1 N; F to 1 Mo; P to 1 Mo; N to 2 Mo"}, "top": {"eV_against_the_top_on_the_structures_mesh": 0.0, "parting_N10–H11_Å": 1.4, "bonded": "Mo to 4 Mo and 1 N; F to 1 Mo; P to 1 Mo; N to 2 Mo; H to 2 Mo"}, "after": {"eV_against_the_top_on_the_structures_mesh": -0.32, "parting_N10–H11_Å": 2.06, "bonded": "Mo to 4 Mo and 1 N; F to 1 Mo; P to 1 Mo; N to 2 Mo; H to 2 Mo"}}, "at_the_top": {"bonds_to_the_slab_Å": {"Mo1–N(s)": [2.02], "Mo1–Mo(s)": [2.8, 2.88, 2.94, 2.99], "F2–Mo(s)": [2.37], "P3–Mo(s)": [2.95], "N10–Mo(s)": [2.03, 2.15], "H11–Mo(s)": [2.07, 2.07]}, "own_bonds_Å": {"Mo1–P3": 2.31, "F2–P3": 1.71, "P3–F4": 1.6, "P3–F5": 1.61, "Mo1–P7": 2.35, "F6–P7": 1.6, "P7–F8": 1.59, "P7–F9": 1.6, "Mo1–N10": 1.99}, "bader_charge_e": -1.16, "bader_charges_e": {"Mo1": 0.9, "F2": -0.8, "P3": 1.87, "F4": -0.8, "F5": -0.79, "F6": -0.79, "P7": 2.06, "F8": -0.81, "F9": -0.81, "N10": -1.17}, "work_function_eV": {"clean": 4.16, "with_it": 4.76}, "d_band_centre_of_the_bonded_atoms_when_clean_eV": -0.33, "largest_move_of_a_slab_atom_Å": 0.39, "wavenumbers_cm-1": "1189i 30 43 54 56 80 97 103 113 141 163 182 205 226 268 299 318 325 341 352 366 410 475 481 513 535 621 737 753 759 773 777 785", "structure_Å": "Mo1 0.00 0.00 1.64; F2 -1.83 -3.14 1.95; P3 -0.62 -2.06 2.47; F4 0.39 -3.23 2.86; F5 -1.33 -2.00 3.91; F6 1.78 -0.07 4.50; P7 1.98 -0.07 2.91; F8 2.97 -1.32 2.88; F9 3.08 1.08 2.92; N10 -1.34 1.42 1.26; H11 -1.77 2.70 0.92; Mo(s) 0.06 -1.93 -0.39; Mo(s) -0.09 2.32 -0.24; N(s) 0.15 0.16 -0.37; Mo(s) 2.26 0.27 -0.22; Mo(s) -2.23 0.29 -0.16; Mo(s) -2.07 -3.96 -0.26; Mo(s) -2.09 4.39 -0.24"}}, "notes": ["Whatever has over nine atoms other than H is in a wider cell than the rest. Each energy is taken against its own cell's clean slab."], "run_times": ["a search for a fragment's poses with the learned potential PET-MAD (173 atoms): 3,039 s on 16 vCPUs (AMD EPYC).", "a search for a step's saddles with the learned potential PET-MAD (173 atoms): 1,894 s on 16 vCPUs (AMD EPYC).", "rev-vdW-DF2 search for a saddle and its ends in our DFT code, with the learned potential PET-MAD choosing the steps (173 atoms): 4,147 s on 16 vCPUs (AMD EPYC).", "rev-vdW-DF2 relaxation of a slab in our DFT code (162 atoms): 446 s on 16 vCPUs (Intel Xeon).", "rev-vdW-DF2 single point on a slab in our DFT code, with a search for lower electronic states, 3 runs (162 to 173 atoms): 73 to 1,255 s each on 16 vCPUs (AMD EPYC, Intel Xeon).", "r²SCAN+rVV10 single point on a slab in our DFT code, with a search for lower electronic states, 2 runs (162 to 173 atoms): 229 to 526 s each on 16 vCPUs (AMD EPYC).", "optB88-vdW single point on a slab in our DFT code, with a search for lower electronic states, 2 runs (162 to 173 atoms): 88 to 121 s each on 16 vCPUs (Intel Xeon).", "RPBE single point on a slab in our DFT code, with a search for lower electronic states, 2 runs (162 to 173 atoms): 68 to 96 s each on 16 vCPUs (AMD EPYC).", "searches for saddles and their ends with a learned potential, and not DFT (173 atoms): 15 s on one shared H100.", "rev-vdW-DF2 force constants of an adsorbate by finite differences in our DFT code, 2 runs (173 atoms): 1,578 to 3,258 s each on 16 vCPUs (AMD EPYC, Intel Xeon)."]}